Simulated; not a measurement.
{"formula": "La5Sn", "space_group": "C2/m", "property": "relaxed structure and formation energy", "method": {"name": "r²SCAN", "program": "dft", "known_error": "On alloys and other crystals with few anions or none in our tests, it missed measured formation enthalpies by 0.05 eV per atom and volumes by 1.5% on average. Its competing phases and elements may have used any of our builds. Put on one zero, their energies agreed within 0.13 meV per atom in nine of ten, but about one magnetic run in fifty ended in another state."}, "notes": ["A learned potential took the relaxation's first steps, and DFT finished it. No distortion of lower symmetry was looked for, except any that an order of spins or orbitals brings, so the crystal may be unstable against one.", "The values with spin–orbit coupling rest on a further run, with no atom moved. All the others leave it out.", "The hull is built from a list of measured and predicted phases of these elements, in the same method. Most of those were relaxed by a learned potential and then loosely by DFT, which in a few left the potential's cell as it was.", "The states at the Fermi level are averaged over about 0.1 eV.", "A label such as La1 counts that element's sites, in the structure's order.", "The formation energy is relative to double hcp La and grey Sn.", "Our list of phases has no other structure of this formula, so none was compared.", "r²SCAN puts grey tin, the reference for Sn, about 0.1 eV per atom too far below white tin, the metal (against the real difference in Mehl et al., arXiv:2010.07168). So a metal's formation energy can be about 0.1 eV too high for each Sn atom, as our fit to measured intermetallics also finds, with a wide scatter. That changes its energy above the hull only where elemental Sn is a competing phase."], "structure": {"cell": {"a": 11.623, "b": 4.947, "c": 7.395, "beta": 107.89}, "sites": [["La", "2a", 0, 0, 0], ["La", "4i", 0.3137, 0, 0.6458], ["La", "4i", 0.3546, 0, 0.1729], ["Sn", "2c", 0, 0, 0.5]], "relaxed_in": "r²SCAN", "before_relaxation": {"source": "a calculated one from the Alexandria database", "space_group": "C2/m", "cell": {"a": 11.596, "b": 4.925, "c": 7.403, "beta": 108.73}, "sites": [["La", "2a", 0, 0, 0], ["La", "4i", 0.3241, 0, 0.6483], ["La", "4i", 0.345, 0, 0.1753], ["Sn", "2c", 0, 0, 0.5]]}}, "values": {"formation_energy_eV_per_atom": -0.317, "energy_above_hull_meV_per_atom": 54, "cohesive_energy_eV_per_atom": 4.14, "band_gap_eV": 0.0, "states_at_fermi_level_per_eV_per_atom": 1.24, "unenhanced_sommerfeld_coefficient_mJ_per_K2_per_mol_of_atoms": 2.93, "density_g_per_cm3": 6.68, "volume_Å3_per_atom": 33.72, "magnetic_order": "none", "formation_energy_with_spin_orbit_eV_per_atom": -0.316, "band_gap_with_spin_orbit_eV": 0.0, "states_at_fermi_level_with_spin_orbit_per_eV_per_atom": 1.24, "dimensions_of_bonding": 3, "is_polar": false, "nearest_neighbours_Å": {"La–La": 3.32, "La–Sn": 3.47}, "neighbours": {"La1": "10 La (4 at 3.45, 4 at 3.77 and 2 at 3.92 Å) and 2 Sn at 3.70 Å [cuboctahedron]", "La2": "9 La at 3.32 to 3.78 Å and 3 Sn (1 at 3.47 and 2 at 3.66 Å) [cuboctahedron]", "La3": "10 La at 3.45 to 3.92 Å and 2 Sn at 3.51 Å [cuboctahedron]", "Sn": "12 La at 3.47 to 3.70 Å [cuboctahedron]"}, "energy_above_that_mixture_meV_per_atom": 54}, "notes_on_the_results": {"notes": ["No lower state came from starting with parallel or opposed spins."]}, "run_times": {"relaxation_and_ground_state": ["The learned potential PET-MAD, first guess at the structure, which DFT may not use (6 atoms): 11 s on 4 vCPUs (AMD EPYC).", "r²SCAN single point, 15 runs (6 atoms): from 13 s (192 k-points, light settings) to 1.7 min (192 k-points, spin-polarised, light settings) on 4 vCPUs (Intel Xeon), summing to 11 min.", "r²SCAN single point, 2 runs (12 atoms, 96 k-points, spin-polarised, light settings): 8 to 9 s each on 16 vCPUs (AMD EPYC).", "r²SCAN relaxation (6 atoms, 192 k-points, 7 steps): 11 s on 16 vCPUs (AMD EPYC).", "r²SCAN single point with band energies (6 atoms, 240 k-points, bands at 282 k-points): 8 s on 16 vCPUs (AMD EPYC).", "r²SCAN single point with density of states (6 atoms, 108 k-points, 864-point k-mesh for the density of states): 6 s on 16 vCPUs (AMD EPYC).", "r²SCAN+SOC single point with density of states (6 atoms, 108 k-points, 864-point k-mesh for the density of states): 19 s on 16 vCPUs (AMD EPYC).", "Together these used 60 vCPU-minutes."]}}